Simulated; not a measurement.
{"material": "amorphous SiO₂/largely crystalline HfO₂ with an oxide layer of 75% Ca and 25% Nb", "family": "dipole layers between amorphous silica and largely crystalline hafnia", "design": {"dopant": "Nb", "codopant": "Ca", "share": 75}, "added_cations_1e14_per_cm2": {"Ca": 5.44, "Nb": 1.81}, "method": "Learned potentials made this structure. NEP89 quenched the two films, and PET-MAD relaxed them, and then, with every mass set to 25 u, melted the middle of the stack at 5000 K, held it at 3200 K for 4.5 ps, cooled it to 1400 K in 9 ps and then to 100 K, and relaxed it. r²SCAN at 500 eV (PAW, Γ point, dipole correction) then relaxed it for up to 12 steps, towards 0.12 eV/Å. Atoms tagged 0 stayed where the potentials put them, and those tagged 2 moved as one body. The undoped stacks' and crystalline oxides' values were calculated beforehand in the DFT code, with the same PAW files. A threshold shift is the vacuum step of a blank, which is the same stack with a layer of HfO₂, less this stack's.", "check_against_measurements": "This method missed its check: for six elements, differences between mean shifts were 0.32 V off, where 0.25 was allowed and predicting no change gives 0.44. That supports a large change's direction, and not its size. The other quantities are unchecked. No measured shift was compared for Ca. No measured shift was compared for Nb.", "limits": "There is no silicon channel, gate metal or fixed charge, and the layer was put at the interface by hand. The potentials have no explicit long-range electrostatics. PET-MAD's energies favour large dipoles more than r²SCAN's do, so it probably exaggerates differences between layers. The slab's free faces can set its gap. The melt's height is fixed by an assumed volume for each oxide, which the added thickness mostly repeats.", "note": "This is one small glass. Its step scatters from glass to glass by 0.6 to 1.2 V, depending on the layer, so only the mean of many is a prediction. A state's shares are as the DFT code divides it among the atoms, and another division would give other shares.", "zero_of_the_shifts": "The blank only adds HfO₂ to HfO₂, which should shift nothing, yet its vacuum step lies 0.26 ± 0.05 V from that of the stack with no layer, for an unknown cause. So the zero of these shifts is unsure by about that much, and those from the blank were mostly more negative than the measured ones.", "threshold_shift_of_all_cells_V": {"mean": -0.777, "standard_error": 0.077, "cells": 128, "mean_from_the_stack_with_no_layer": -0.513}, "r2SCAN": {"vacuum_step_hafnia_less_silica_eV": 0.886, "slab_gap_eV": 3.251, "highest_filled_state_shares": {"O": 0.95, "Si": 0.0, "Hf": 0.05, "Nb": 0.0, "Ca": 0.0}, "lowest_empty_state_shares": {"O": 0.7, "Si": 0.23, "Hf": 0.0, "Nb": 0.0, "Ca": 0.06}, "threshold_shift_V": -2.512, "largest_force_left_eV_per_angstrom": 0.091, "dopants": {"Ca": {"effective_coordination_number": 4.37, "oxygen_bond_angstrom": 2.296, "share_of_its_oxygens_on_Si": 0.5, "share_of_its_oxygens_on_Hf": 0.59}, "Nb": {"effective_coordination_number": 5.73, "oxygen_bond_angstrom": 1.976, "share_of_its_oxygens_on_Si": 0.0, "share_of_its_oxygens_on_Hf": 0.9}}, "Si_O_Si_bridges": 41, "oxygens_on_one_Si": 14, "O_O_bonds": 0}, "structure_from_the_learned_potentials": {"cell_angstrom": [10.5, 10.5, 29.0], "elements": "O Si O O O O O O O O O O O Si Si Si O O Si Si O O O O Si Si O Si Si O Si O Si O O O O Si O Si Si O O O Si O O O O O Si O O O O O O O Si O Si O Si O O Si Si Si Si O O O O Hf O O O Hf O O O Hf O O Hf O O Hf Hf O O Hf O O O O Hf O O O O Hf Hf O Hf O Hf Hf O Hf O O O Hf O O Hf O O Hf O O O Hf Hf O Hf O O O O Hf Hf O O Hf O O O O O Hf O O O O O O Nb Ca Nb O Ca Ca O Ca Ca O O O O O Ca", "tags": "1001100011101111001100100000111001101100011111010110100111100001110011001211212221112211222111111221212222212112122211212211211122122112211122211111111111111111111", "positions_angstrom": [[7.33, 8.91, 11.794], [8.002, 7.991, 6.091], [7.133, 3.147, 7.462], [7.855, 6.533, 9.54], [2.365, 5.748, 10.973], [8.863, 3.274, 5.554], [6.727, 7.056, 5.705], [1.797, 2.548, 8.541], [9.155, 7.121, 11.976], [8.767, 2.574, 14.723], [1.962, 7.784, 14.177], [3.029, 1.208, 6.627], [9.982, 9.704, 12.083], [6.016, 9.827, 12.054], [9.648, 6.066, 13.095], [0.562, 8.15, 14.906], [7.755, 9.486, 5.43], [6.931, 1.698, 5.205], [7.882, 3.532, 13.763], [5.811, 5.822, 16.599], [6.109, 5.636, 7.837], [7.339, 0.576, 7.566], [0.408, 3.852, 10.208], [2.779, 5.827, 8.443], [5.842, 5.8, 6.25], [6.678, 1.872, 8.333], [9.803, 2.257, 8.01], [6.895, 0.259, 6.007], [4.605, 8.928, 9.49], [0.801, 7.593, 16.406], [1.354, 4.478, 11.433], [10.271, 7.116, 8.222], [10.006, 3.238, 6.692], [2.021, 0.057, 11.659], [5.257, 6.769, 17.869], [5.298, 10.439, 6.009], [7.763, 3.109, 12.188], [6.571, 2.262, 11.481], [10.113, 4.796, 7.137], [2.876, 5.554, 6.843], [8.895, 7.682, 8.881], [6.993, 2.033, 9.894], [6.593, 0.809, 12.22], [4.997, 9.946, 10.693], [8.901, 8.653, 11.526], [0.349, 5.201, 12.475], [8.03, 8.326, 7.676], [5.0, 5.85, 10.107], [1.516, 6.285, 6.258], [5.609, 9.511, 17.986], [0.466, 0.482, 11.729], [4.183, 9.732, 8.175], [5.105, 2.87, 11.646], [0.881, 2.665, 6.042], [4.234, 6.1, 6.12], [9.222, 8.79, 9.95], [2.365, 3.398, 12.006], [3.426, 7.922, 10.065], [3.408, 6.262, 9.868], [3.01, 3.944, 6.65], [10.464, 6.344, 6.799], [6.355, 4.455, 5.435], [4.367, 0.51, 7.213], [5.067, 9.204, 13.169], [0.145, 1.212, 10.278], [6.259, 6.464, 9.198], [2.219, 2.569, 6.961], [7.271, 3.165, 5.849], [0.317, 2.486, 9.311], [5.839, 8.02, 9.068], [9.401, 7.14, 5.792], [5.075, 1.674, 8.115], [9.476, 9.63, 18.002], [9.201, 10.104, 23.367], [1.368, 1.863, 15.44], [3.687, 8.305, 16.323], [5.701, 8.64, 21.973], [9.187, 5.844, 19.688], [2.201, 0.863, 21.787], [2.202, 3.389, 21.975], [7.452, 0.898, 23.742], [5.876, 2.341, 16.052], [1.93, 2.334, 18.096], [0.554, 10.002, 19.956], [7.45, 7.522, 22.263], [3.95, 6.148, 23.734], [0.425, 7.239, 20.145], [5.714, 3.363, 19.31], [2.202, 10.106, 23.368], [3.952, 8.956, 23.794], [9.199, 0.858, 21.784], [5.771, 0.434, 19.608], [7.529, 10.03, 19.794], [2.268, 4.785, 15.003], [8.995, 4.352, 18.336], [7.523, 7.283, 20.103], [9.289, 0.461, 19.59], [3.952, 0.898, 23.738], [2.202, 8.639, 21.976], [9.41, 6.986, 18.11], [5.702, 6.115, 21.782], [2.421, 5.687, 19.611], [3.951, 2.273, 22.267], [9.201, 3.384, 21.978], [5.702, 4.857, 23.363], [7.448, 3.708, 23.793], [3.95, 7.524, 22.265], [2.191, 0.785, 19.565], [7.45, 8.956, 23.79], [2.74, 6.553, 16.167], [3.947, 7.379, 20.135], [0.453, 3.705, 23.793], [7.136, 2.116, 20.141], [5.702, 10.107, 23.367], [9.203, 8.635, 21.975], [0.449, 6.146, 23.743], [0.5, 8.453, 18.467], [7.042, 4.819, 19.783], [9.205, 6.108, 21.782], [3.817, 8.664, 18.357], [2.196, 6.112, 21.784], [3.952, 3.707, 23.793], [4.274, 4.807, 19.763], [10.231, 1.165, 14.804], [0.451, 7.518, 22.268], [7.155, 6.621, 16.195], [5.746, 6.322, 19.776], [9.396, 1.733, 17.999], [0.452, 8.955, 23.795], [7.451, 6.149, 23.734], [2.307, 7.146, 18.237], [2.201, 4.856, 23.366], [7.45, 2.271, 22.268], [10.479, 9.655, 14.86], [3.895, 10.11, 19.851], [0.452, 2.27, 22.267], [5.701, 3.39, 21.973], [5.711, 1.78, 18.0], [6.404, 3.604, 14.422], [4.164, 2.12, 20.123], [5.704, 0.864, 21.786], [9.202, 4.855, 23.367], [0.449, 0.896, 23.739], [2.138, 9.811, 18.081], [8.566, 5.038, 13.744], [6.369, 0.647, 15.403], [5.994, 4.287, 17.23], [3.977, 2.695, 15.579], [2.27, 3.38, 16.298], [7.634, 8.446, 18.06], [10.495, 3.184, 18.417], [4.633, 5.85, 15.462], [9.216, 5.611, 16.324], [5.53, 9.155, 15.459], [0.632, 4.712, 19.648], [4.152, 4.067, 13.668], [2.96, 8.696, 12.457], [0.364, 3.928, 16.679], [2.757, 4.87, 17.529], [9.968, 7.001, 14.381], [0.113, 1.483, 12.93], [0.378, 2.038, 20.119], [3.347, 1.808, 10.829]]}, "structure_after_r2SCAN": {"cell_angstrom": [10.5, 10.5, 29.0], "elements": "O Si O O O O O O O O O O O Si Si Si O O Si Si O O O O Si Si O Si Si O Si O Si O O O O Si O Si Si O O O Si O O O O O Si O O O O O O O Si O Si O Si O O Si Si Si Si O O O O Hf O O O Hf O O O Hf O O Hf O O Hf Hf O O Hf O O O O Hf O O O O Hf Hf O Hf O Hf Hf O Hf O O O Hf O O Hf O O Hf O O O Hf Hf O Hf O O O O Hf Hf O O Hf O O O O O Hf O O O O O O Nb Ca Nb O Ca Ca O Ca Ca O O O O O Ca", "tags": "1001100011101111001100100000111001101100011111010110100111100001110011001211212221112211222111111221212222212112122211212211211122122112211122211111111111111111111", "positions_angstrom": [[7.427, 8.995, 11.795], [8.002, 7.991, 6.091], [7.133, 3.147, 7.462], [7.857, 6.532, 9.535], [2.364, 5.765, 10.952], [8.863, 3.274, 5.554], [6.727, 7.056, 5.705], [1.797, 2.548, 8.541], [9.234, 7.166, 11.895], [8.819, 2.685, 14.69], [1.992, 7.9, 14.067], [3.029, 1.208, 6.627], [10.112, 9.711, 12.024], [6.098, 9.886, 12.046], [9.695, 6.146, 13.063], [0.617, 8.276, 14.826], [7.755, 9.486, 5.43], [6.931, 1.698, 5.205], [7.945, 3.626, 13.712], [5.909, 6.02, 16.499], [6.109, 5.636, 7.837], [7.339, 0.576, 7.566], [0.403, 3.897, 10.178], [2.779, 5.827, 8.443], [5.842, 5.8, 6.25], [6.678, 1.872, 8.333], [9.803, 2.257, 8.01], [6.895, 0.259, 6.007], [4.632, 8.938, 9.489], [0.899, 7.747, 16.321], [1.352, 4.502, 11.42], [10.271, 7.116, 8.222], [10.006, 3.238, 6.692], [2.094, 0.176, 11.656], [5.306, 6.933, 17.76], [5.298, 10.439, 6.009], [7.85, 3.17, 12.135], [6.628, 2.344, 11.462], [10.113, 4.796, 7.137], [2.876, 5.554, 6.843], [8.895, 7.682, 8.881], [7.033, 2.057, 9.871], [6.608, 0.89, 12.188], [5.07, 9.948, 10.675], [8.985, 8.708, 11.496], [0.372, 5.231, 12.465], [8.03, 8.326, 7.676], [4.997, 5.87, 10.107], [1.516, 6.285, 6.258], [5.732, 9.687, 17.925], [0.526, 0.551, 11.746], [4.183, 9.732, 8.175], [5.181, 2.997, 11.581], [0.881, 2.665, 6.042], [4.234, 6.1, 6.12], [9.219, 8.833, 9.901], [2.362, 3.419, 11.971], [3.439, 7.948, 10.049], [3.406, 6.288, 9.869], [3.01, 3.944, 6.65], [10.464, 6.344, 6.799], [6.355, 4.455, 5.435], [4.367, 0.51, 7.213], [5.166, 9.253, 13.157], [0.161, 1.242, 10.281], [6.261, 6.463, 9.202], [2.219, 2.569, 6.961], [7.271, 3.165, 5.849], [0.32, 2.509, 9.318], [5.845, 8.016, 9.034], [9.401, 7.14, 5.792], [5.075, 1.674, 8.115], [9.622, 9.9, 17.89], [9.322, 10.361, 23.271], [1.443, 2.03, 15.363], [3.778, 8.505, 16.214], [5.821, 8.898, 21.878], [9.308, 6.107, 19.604], [2.322, 1.12, 21.691], [2.322, 3.646, 21.879], [7.572, 1.154, 23.647], [5.942, 2.464, 15.966], [2.058, 2.567, 18.001], [0.679, 10.242, 19.865], [7.571, 7.779, 22.167], [4.07, 6.405, 23.638], [0.522, 7.494, 20.049], [5.836, 3.6, 19.202], [2.322, 10.363, 23.272], [4.073, 9.213, 23.698], [9.32, 1.115, 21.688], [5.886, 0.658, 19.541], [7.667, 10.286, 19.696], [2.401, 4.977, 14.904], [9.128, 4.594, 18.268], [7.64, 7.54, 20.0], [9.421, 0.716, 19.502], [4.072, 1.155, 23.642], [2.322, 8.896, 21.88], [9.516, 7.235, 18.019], [5.822, 6.372, 21.686], [2.567, 5.924, 19.544], [4.072, 2.53, 22.172], [9.322, 3.641, 21.882], [5.822, 5.114, 23.268], [7.569, 3.965, 23.697], [4.07, 7.781, 22.169], [2.329, 1.017, 19.48], [7.571, 9.213, 23.694], [2.852, 6.739, 16.103], [4.062, 7.619, 20.033], [0.573, 3.962, 23.697], [7.249, 2.364, 20.035], [5.823, 10.364, 23.271], [9.323, 8.892, 21.879], [0.569, 6.403, 23.647], [0.624, 8.697, 18.383], [7.146, 5.08, 19.649], [9.325, 6.364, 21.686], [3.919, 8.892, 18.26], [2.316, 6.369, 21.688], [4.072, 3.964, 23.697], [4.402, 5.047, 19.676], [10.298, 1.295, 14.841], [0.571, 7.776, 22.172], [7.231, 6.867, 16.1], [5.87, 6.582, 19.683], [9.524, 1.986, 17.897], [0.572, 9.212, 23.699], [7.571, 6.406, 23.639], [2.416, 7.366, 18.149], [2.321, 5.113, 23.27], [7.57, 2.528, 22.173], [10.52, 9.775, 14.788], [4.005, 10.335, 19.758], [0.572, 2.527, 22.171], [5.822, 3.647, 21.877], [5.817, 1.98, 17.917], [6.453, 3.708, 14.315], [4.282, 2.352, 20.017], [5.824, 1.121, 21.69], [9.322, 5.112, 23.271], [0.57, 1.152, 23.643], [2.256, 10.053, 17.978], [8.59, 5.146, 13.691], [6.38, 0.757, 15.316], [6.121, 4.48, 17.087], [4.053, 2.867, 15.49], [2.355, 3.577, 16.223], [7.785, 8.72, 18.002], [10.627, 3.432, 18.35], [4.756, 6.062, 15.331], [9.285, 5.81, 16.291], [5.723, 9.173, 15.438], [0.77, 4.961, 19.547], [4.258, 4.282, 13.659], [3.061, 8.855, 12.492], [0.472, 4.15, 16.57], [2.882, 5.068, 17.431], [10.015, 7.123, 14.314], [0.113, 1.537, 12.927], [0.492, 2.29, 20.018], [3.417, 1.881, 10.881]]}, "run_times": ["melt and quench of 2 cells with the learned potential PET-MAD, 64 runs (163 atoms): 3,437 to 7,328 s each on 4 vCPUs (AMD EPYC).", "r²SCAN relaxation, 128 runs (163 atoms): 124 to 927 s each on 16 vCPUs (AMD EPYC, Intel Xeon).", "HSE06 single point, 4 runs (163 atoms): 582 to 1,084 s each on 16 vCPUs (AMD EPYC, Intel Xeon)."]}